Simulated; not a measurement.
{"formula": "AgTaO3", "space_group": "R-3c", "property": "Bader charges", "method": {"name": "r²SCAN, with Bader's analysis of the density", "program": "our DFT code", "known_error": "In our tests on over 100 crystals, our DFT code's and VASP's mean charges of an element differed by 0.01 e in the median, and by about 0.3 e at most, in perchlorates, where our DFT code's match a calculation with all the electrons."}, "notes": ["A Bader charge is not an oxidation state: in a salt it's usually smaller, and in an alloy it also counts how the atoms share the space.", "Our own script averages the atoms' charges, and gives any maximum of the density on a bond between two like atoms of a non-metal or metalloid to those atoms.", "The values leave out spin–orbit coupling.", "The remaining notes are on the crystal's structure and ground state.", "r²SCAN puts Cu's and Ag's filled d levels too high, so such a compound's gap is typically 0.8 to 1.5 eV too narrow, and can close."], "structure": {"cell": {"a": 5.522, "c": 13.763}, "sites": [["Ag", "6a", 0, 0, 0.25], ["Ta", "6b", 0, 0, 0], ["O", "18e", 0.4421, 0, 0.25]], "relaxed_in": "r²SCAN", "starting_structure": "a calculated one from the Materials Project"}, "values": {"mean_charges_e": {"Ag": 0.71, "Ta": 3.07, "O": -1.26}, "mean_basin_volumes_Å3": {"Ag": 16.4, "Ta": 8.8, "O": 11.8}}, "ground_state": {"method": "r²SCAN", "program": "our DFT code", "energy_above_hull_meV_per_atom": 0, "magnetic_order": "none"}, "run_times": {"this_property": ["Our DFT code, r²SCAN single point with Bader charges (10 atoms, 7×7×7 k-mesh): 10 s on 4 vCPUs (AMD EPYC)."]}}